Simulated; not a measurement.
{"formula": "ZnSnP2", "space_group": "I-42d", "property": "the optical frequencies, with the atoms that move in each", "method": {"name": "lattice dynamics at Γ, starting from the crystal as relaxed in HSEsol", "program": "our DFT code", "run_in": "HSEsol", "as_run": ["Our DFT code calculated the vibrations at Γ by perturbation theory in HSEsol, for the relaxed crystal. The force constants come from a coarser k-mesh than usual, and are corrected by the change that r²SCAN shows between the two."], "in_general": "The harmonic frequencies at the zone centre of the primitive cell are calculated in the ground state's own method and magnetic order, for a metal or an insulator. They leave out the longitudinal shift, anharmonicity and the rest of the zone, so they can't show that a crystal is stable. Against 15 or more crystals' measurements, r²SCAN's and HSE06's highest frequency was typically 2 or 3% off, more if soft. Our DFT code gives the force constants, or VASP the forces on displaced atoms, from which our own scripts take them. The scripts impose the crystal's symmetry and the acoustic sum rule, and find the modes."}, "notes": ["Our DFT code calculated the vibrations at Γ by perturbation theory in HSEsol, for the relaxed crystal. The force constants come from a coarser k-mesh than usual, and are corrected by the change that r²SCAN shows between the two."], "structure": {"cell": {"a": 5.618, "c": 11.243}, "sites": [["Zn", "4a", 0, 0, 0], ["Sn", "4b", 0, 0, 0.5], ["P", "8d", 0.2307, 0.25, 0.125]], "relaxed_in": "HSEsol", "starting_structure": "a calculated one from the Materials Project"}, "values": {"lowest_optical_vibration_at_Γ_in_cm⁻¹": 86, "highest_vibration_at_Γ_without_the_longitudinal_shift_in_cm⁻¹": 369}, "notes_on_the_results": {"notes": ["Optical vibrations at Γ in cm⁻¹, each with the element that has the largest share of its kinetic energy: 86 (×2, 46% Sn), 103 (52% Zn), 107 (47% Sn), 119 (×2, 45% Zn), 180 (×2, 67% Zn), 208 (53% Zn), 310 (100% P), 316 (100% P), 320 (×2, 79% P), 326 (74% P), 337 (×2, 79% P), 349 (100% P), 351 (×2, 85% P), 366 (89% P), 369 (89% P). In a polar crystal these are the transverse frequencies.", "Each element's frequency in cm⁻¹, if one of its atoms moved in every primitive cell, all in step, with the other atoms held, as a root mean square over sites and directions: Zn 172, Sn 169 and P 316. The root mean square of all the frequencies at Γ, with the three acoustic ones as zero, is 254 cm⁻¹."]}, "run_times": {"this_calculation": ["Our DFT code, HSEsol DFPT Γ-point phonons with their ground state (8 atoms, 32 k-points): 12 min on 16 vCPUs (Intel Xeon).", "Our DFT code, r²SCAN DFPT Γ-point phonons with their ground state (8 atoms, 32 k-points): 86 s on 4 vCPUs (AMD EPYC).", "Our DFT code, r²SCAN DFPT Γ-point phonons with their ground state (8 atoms, 147 k-points): 3.0 min on 16 vCPUs (Intel Xeon).", "Together these used 4.0 vCPU-hours."]}}